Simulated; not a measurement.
{"formula": "Sr8AsP5", "space_group": "I-4", "property": "Bader charges", "method": {"name": "r²SCAN+rVV10, with Bader's analysis of the density", "program": "our DFT code", "known_error": "In our tests on over 100 crystals, our DFT code's and VASP's mean charges of an element differed by 0.01 e in the median, and by about 0.3 e at most, in perchlorates, where our DFT code's match a calculation with all the electrons."}, "notes": ["A Bader charge is not an oxidation state: in a salt it's usually smaller, and in an alloy it also counts how the atoms share the space.", "Our own script averages the atoms' charges, and gives any maximum of the density on a bond between two like atoms of a non-metal or metalloid to those atoms.", "Electrons between the atoms, as in an electride, count as an atom's unless the density has a maximum there."], "values": {"mean_charges_e": {"Sr": 1.39, "As": -1.78, "P": -1.86}, "mean_basin_volumes_Å3": {"Sr": 19.9, "As": 40.9, "P": 39.1}}, "structure": {"cell": {"a": 9.256, "c": 9.233}, "sites": [["Sr", "8g", 0.0693, 0.1821, 0.3073], ["Sr", "8g", 0.0709, 0.3233, 0.944], ["As", "2a", 0, 0, 0], ["P", "2c", 0, 0.5, 0.25], ["P", "8g", 0.1256, 0.2505, 0.6257]], "relaxed_in": "r²SCAN+rVV10", "starting_structure": "a calculated one from the Alexandria database"}, "ground_state": {"method": "r²SCAN+rVV10", "program": "our DFT code", "energy_above_hull_meV_per_atom": 57, "magnetic_order": "none"}, "notes_on_the_results": {"notes": ["The remaining notes are on the crystal's structure and ground state.", "The ground state's Fermi level lies about 0.5 eV below a gap of about 2.0 eV, with 2 holes between them for every 14 atoms."]}, "run_times": {"this_property": ["Our DFT code, r²SCAN+rVV10 single point with Bader charges (14 atoms, 6×6×6 k-mesh): 18 s on 16 vCPUs (AMD EPYC)."]}}